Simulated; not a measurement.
{"formula": "Ca3Mn2Si3O12", "space_group": "I4_1/a", "property": "a calculation that gave no result", "of": {"calculation": "the electrons' response", "settings": {"functional": "hse06"}}, "method": {"name": "the electrons' response in HSE06, for the crystal as relaxed in r²SCAN+U (U = 1.7 eV on Mn)", "program": "dft"}, "notes": ["The remaining notes are on the crystal's structure and ground state.", "In our tests on oxides, the gap in r²SCAN with a U missed measured ones by 0.5 eV on average, and was about as often too wide as too narrow.", "r²SCAN+U can choose the wrong magnetic order, or give one to a crystal that really has none.", "With a U, an order of the d orbitals can distort a crystal far more than it really does."], "structure": {"origin_choice": 2, "cell": {"a": 12.058, "c": 12.099}, "sites": [["Ca", "8e", 0, 0.25, 0.3726], ["Ca", "16f", 0.1251, 0.0025, 0.7502], ["Mn", "8c", 0, 0, 0], ["Mn", "8d", 0, 0, 0.5], ["Si", "4a", 0, 0.25, 0.125], ["Si", "4b", 0, 0.25, 0.625], ["Si", "16f", 0.1251, 0.4959, 0.7588], ["O", "16f", 0.0377, 0.4478, 0.8534], ["O", "16f", 0.0411, 0.0469, 0.3337], ["O", "16f", 0.0447, 0.1528, 0.0407], ["O", "16f", 0.0501, 0.3434, 0.5386], ["O", "16f", 0.1472, 0.0424, 0.5418], ["O", "16f", 0.1658, 0.4638, 0.0583]], "relaxed_in": "r²SCAN+U (U = 1.7 eV on Mn)", "starting_structure": "a calculated one from the Materials Project"}, "ground_state": {"method": "r²SCAN+U", "program": "dft", "energy_above_hull_meV_per_atom": 5, "magnetic_order": "antiferromagnetic"}, "notes_on_the_results": {"notes": ["It was stopped before it finished.", "The remaining notes are on the crystal's structure and ground state.", "The crystal's relaxation began in space group Ia-3d with 80 atoms in the primitive cell, and didn't keep that symmetry."]}, "run_times": {"this_calculation": ["HSE06 single point, unfinished (80 atoms, 16 k-points, spin-polarised): 20 h on 16 vCPUs (AMD EPYC)."]}}